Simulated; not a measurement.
{"formula": "Pd5CuZn4", "space_group": "P4/mmm", "property": "electron–phonon coupling and superconductivity", "method": {"name": "An attempt at harmonic phonons and their coupling to the electrons by linear response in r²SCAN, without spin–orbit coupling, and then at the isotropic Eliashberg equations, with an assumed μ* of 0.13, the conventional value (arXiv:cond-mat/9604124), which we take at the phonons' root mean square energy", "program": "dft", "known_error": "In our tests, several metals that have been made had an imaginary phonon in PBEsol, and of the 48 that didn't, three had one in r²SCAN."}, "notes": ["The DFT code relaxed the crystal again in r²SCAN, where its volume is the same. Linear response gave its harmonic phonons and their coupling to the electrons, on a mesh that stands for a supercell 12 Å wide. The electrons' smearing of 0.4 eV, with which the phonons were calculated, can hide a weak charge-density wave. For the sums over the Fermi surface, the phonons and their coupling were interpolated onto a much denser mesh."], "caution": "Some of these results are doubtful; see the notes after them.", "values": {"electron_phonon_coupling_lambda": null, "superconducting_temperature_K": null}, "structure": {"cell": {"a": 3.064, "c": 14.655}, "sites": [["Pd", "1a", 0, 0, 0], ["Pd", "2g", 0, 0, 0.2011], ["Pd", "2g", 0, 0, 0.4011], ["Cu", "1d", 0.5, 0.5, 0.5], ["Zn", "2h", 0.5, 0.5, 0.1009], ["Zn", "2h", 0.5, 0.5, 0.3045]], "relaxed_in": "r²SCAN", "starting_structure": "a calculated one from the Alexandria database"}, "ground_state": {"method": "r²SCAN", "program": "dft", "energy_above_hull_meV_per_atom": 12, "magnetic_order": "none"}, "notes_on_the_results": {"notes": ["No value is given. Its phonons are real at the calculated wavevectors but come out imaginary between them, as they do in a crystal that is nearly unstable, or on a mesh that is too coarse. One such is 2.0i meV, which may be a real instability or the interpolation's fault. There were 2 runs, in which the phonons' mesh, the k-points and the Fermi surface's mesh stood for supercells of the following widths. At 12, 37 and 98 Å, some phonons came out imaginary between the calculated wavevectors, and λ was 0.20. At 15, 29 and 117 Å, some phonons came out imaginary between the calculated wavevectors. No larger mesh was tried, by our limits on a calculation's memory and time. The last run that gave numbers is the one at 12, 37 and 98 Å.", "The run's numbers follow all the same. They may be far off.", "Coupling: λ = 0.20, with 0.28 states per eV per atom at r²SCAN's Fermi level. The phonons that couple have a logarithmic mean of 11.4 meV and a root mean square of 15.2 meV, so λ⟨ω²⟩ = 46 meV². That product goes inversely as the mass of the atoms that move, so it weighs light atoms most, and compares the strength of scattering only between crystals of like masses. The highest phonon is 28.4 meV.", "Phonons under 12.8 meV give half of λ. By wavevector, the 31% of the zone that couples most strongly gives half. The three lowest of the 30 branches give 30%. By the atoms that move, Pd gives 0.12, Cu gives 0.02 and Zn gives 0.06.", "Transition: the isotropic Eliashberg equations give none down to 0.1 K with an assumed repulsion of μ* = 0.13, or even 0.10.", "The coupling makes the electrons 1 + λ = 1.20 times as heavy, and with that their heat capacity over the temperature is γ = 7.86 mJ/(mol K²) per formula unit. The bands alone give a plasma energy of E = 6.3 eV and a Fermi speed of v = 0.87 × 10⁶ m/s, in the mean over directions. With no isotropic transition, no gap, penetration depth or coherence length is given.", "With an eighth of the points on the mesh for the Fermi surface, λ comes out 2% higher. The full mesh's density of states is within 3% of the converged one. These numbers are from the run at 12, 37 and 98 Å. At q = (0, 0, 0.5), q = (0.5, 0, 0.5) and q = (0.5, 0.5, 0.5) in the reciprocal axes of the cell that is given, where a distortion would double the primitive cell, the phonons are merely interpolated, so an instability there could be missed. The usual correction of the interpolated phonons, from a finer mesh of k-points, couldn't be had, so they are interpolated plainly, which can put λ a fifth or more off."]}, "run_times": {"this_property": ["r²SCAN single point, 2 runs (10 atoms): 8 s (64 k-points) and 26 s (676 k-points) on 4 vCPUs (Intel Xeon).", "r²SCAN relaxation (10 atoms, 288 k-points, 2 steps): 18 s on 4 vCPUs (Intel Xeon).", "r²SCAN DFPT electron–phonon coupling with its ground state, Boltzmann resistivity and Eliashberg equations (10 atoms, 432 k-points, 16-point q-mesh, 8,192-point fine k- and q-mesh): 16 min on 60 vCPUs (Intel Xeon).", "r²SCAN DFPT electron–phonon coupling with its ground state, Boltzmann resistivity and Eliashberg equations, completed despite an imaginary phonon (10 atoms, 200 k-points, 25-point q-mesh, 12,800-point fine k- and q-mesh): 19 min on 60 vCPUs (Intel Xeon).", "Together these used 35 vCPU-hours."]}}